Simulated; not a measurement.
{"formula": "K2FeCl2F2", "space_group": "C2/m", "property": "magnetic ground state among collinear orders", "method": {"name": "r²SCAN+U (U = 2.5 eV on Fe)", "program": "dft", "known_error": "On oxides and halides with a U in our tests, it told rightly whether a magnet has a net moment or is an antiferromagnet in 158 of 184, missed measured ordered moments by 0.3 μB on average, and gave an order to 10 of 11 that really have none. Its competing phases and elements may have used any of our builds. Put on one zero, their energies agreed within 0.13 meV per atom in nine of ten, but about one magnetic run in fifty ended in another state."}, "notes": ["The moments are spins alone, and a site's is that within a sphere whose radius is about 0.4 of its atom's shortest bond.", "In our tests on five chlorides and bromides, the gap in r²SCAN with a U was up to 1.5 eV too narrow. We have tested no fluoride, whose gap may be several eV too narrow."], "caution": "Some of these results are doubtful; see the notes after them.", "values": {"magnetic_order": "ferromagnetic", "kind_of_order_is_decided_in_this_method": false, "net_moment_μB_per_formula_unit": 4.0, "magnetisation_T": 0.32, "site_moments_μB": {"Fe": 3.33, "Cl": 0.05, "F": 0.05}, "list_of_orders": [{"order": "spins opposed in none of the Fe–Fe pairs at 3.87 Å, all at 6.50 Å and none at 6.89 Å", "energy_meV_per_magnetic_atom": -0.1}, {"order": "spins opposed in none of the Fe–Fe pairs at 3.87 Å, half at 6.50 Å and half at 6.89 Å", "energy_meV_per_magnetic_atom": -0.1}, {"order": "spins opposed in none of the Fe–Fe pairs at 3.87 Å, none at 6.50 Å and all at 6.89 Å", "energy_meV_per_magnetic_atom": -0.1}, {"order": "spins opposed in none of the Fe–Fe pairs at 3.87 Å, all at 6.50 Å and half at 6.89 Å", "energy_meV_per_magnetic_atom": -0.1}, {"order": "parallel spins", "energy_meV_per_magnetic_atom": 0}, {"order": "spins opposed in all of the Fe–Fe pairs at 3.87 Å, half at 6.50 Å and half at 6.89 Å", "energy_meV_per_magnetic_atom": 3.3}]}, "structure": {"cell": {"a": 12.4, "b": 3.874, "c": 7.106, "beta": 120.91}, "sites": [["K", "4i", 0.18, 0, 0.7128], ["Fe", "2a", 0, 0, 0], ["Cl", "4i", 0.4507, 0, 0.7152], ["F", "4i", 0.1722, 0, 0.0742]], "relaxed_in": "r²SCAN+U (U = 2.5 eV on Fe)", "starting_structure": "a calculated one from the Alexandria database"}, "ground_state": {"method": "r²SCAN+U", "program": "dft", "energy_above_hull_meV_per_atom": 0}, "notes_on_the_results": {"notes": ["By their coarse meshes of k-points, the list's energies can be several meV off.", "The magnetic order is undecided, since the lowest states are too close to rank with confidence. One of them has opposed spins and no net moment, and the values are for another.", "No state is clearly lower than this one, of those found from 11 collinear starts. The list's distances and energies, per Fe, are from rougher runs with fewer k-points, on the structure relaxed from parallel spins. With the full k-points, and relaxed only where that promised a gain, the best other state lies 0.1 meV per Fe lower. That is so slight that parallel spins are shown by convention. The gap depends on the order: in r²SCAN+U and on the same k-points, another state, with opposed spins and no net moment, has a gap that is 0.09 eV wider. The list leaves out further states, from −0.1 up.", "The electrons with a U may settle in several states, and this is the lowest that a search found in this cell."]}}